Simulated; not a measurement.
{"formula": "Zr3Ru4Sb", "space_group": "R-3m", "property": "surface energy and work function", "of": {"face": "(0 0 0 1)", "termination": "half a plane of Sb, with Ru at 0.99 Å beneath it as cut"}, "method": {"name": "r²SCAN on a slab", "program": "dft", "known_error": "In our r²SCAN tests, work functions were 0.2 eV too low on average and up to 0.7 (37 faces of 16 crystals), and five elements' mean surface energies within 21% of measurement; compounds' are untested."}, "notes": ["The surface stress is rough: in our test on one face of a metal, it went from 0.8 to 1.9 N/m with the mesh and the thickness.", "The moments are sizes, for each element's outermost atoms, however deep those lie. Each is within a sphere whose radius is about 0.4 of its atom's shortest bond, so a change in that bond at the face changes the value by that alone.", "The cut leaves half of one plane on each side, and a face that ends in a whole plane can have very different values.", "The cut breaks 22.1 Ru–Sb (2.82 to 2.84 Å), 16.6 Ru–Ru (3.30 Å), 16.6 Zr–Sb (3.22 Å) and 11.0 Zr–Ru (2.83 Å) bonds per nm², for the two new faces together.", "The slab is bare and stoichiometric. A learned potential (PET-OMat) chose its cut and starting positions, from which r²SCAN relaxed it. A reconstruction may have been missed, and no other thickness was tried.", "The values leave out spin–orbit coupling.", "The remaining notes are on the crystal's structure and ground state.", "The magnetic orders were compared without spin–orbit coupling, which is strong on Ru, and can change which is lowest."], "caution": "Some of these results are doubtful; see the notes after them.", "values": {"surface_energy_J_per_m2": 1.46, "work_function_eV": 4.39, "tensile_surface_stress_averaged_over_directions_N_per_m": 1.0, "outer_atoms_move_out_from_slab_middle_A": {"Sb": -0.15}, "moment_within_spheres_of_topmost_atoms_μB": {"Ru": 0.0}, "their_moment_within_spheres_in_the_crystal_μB": {"Ru": 0.34}}, "structure": {"cell": {"a": 4.574, "c": 22.631}, "sites": [["Zr", "3a", 0, 0, 0], ["Zr", "6c", 0, 0, 0.2479], ["Ru", "6c", 0, 0, 0.123], ["Ru", "6c", 0, 0, 0.3744], ["Sb", "3b", 0, 0, 0.5]], "relaxed_in": "r²SCAN", "starting_structure": "a guess, made by putting other elements into another crystal's structure, and relaxing or resizing it with learned potentials", "slab": {"atoms": 32, "thickness_A": 15.1, "surface_cell": {"a": 4.57, "b": 7.92, "gamma": 90.0}}}, "ground_state": {"method": "r²SCAN", "program": "dft", "energy_above_hull_meV_per_atom": 57, "magnetic_order": "ferromagnetic"}, "notes_on_the_results": {"notes": ["The slab loses the crystal's weak moments, of up to 0.34 μB, so its energy is counted from the crystal without them. A run can lose moments even where they would lower its energy, so a slab with moments may be lower.", "Another cut of this face gives 1.52 J/m², as the mean of its two sides.", "The remaining notes are on the crystal's structure and ground state.", "DFT often gives a metal weak moments that the real one lacks, so this one's may not be real."]}, "run_times": {"this_property": ["The learned potential PET-OMat, first guess at the structure, which DFT may not use (8 atoms): 8 s on 4 vCPUs (AMD EPYC).", "The learned potential PET-OMat, screening and relaxations of candidate slabs, 3 runs (at most 96 atoms): from 46 s (1 face) to 3.0 min (15 faces) on 16 vCPUs, summing to 4.6 min.", "r²SCAN relaxation in a fixed cell, 9 runs (spin-polarised, cell with vacuum): from 23 s (16 atoms, 64 k-points, 5 steps) to 7.4 min (48 atoms, 20 k-points, 5 steps) on 16 vCPUs, summing to 28 min.", "r²SCAN single point, 14 runs: from 22 s (24 atoms, 84 k-points, cell with vacuum) to 5.9 min (24 atoms, 84 k-points, spin-polarised, cell with vacuum) on 16 vCPUs, summing to 28 min.", "Together these used 16 vCPU-hours.", "These runs were for 6 cuts of its faces together."]}}